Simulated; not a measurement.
{"reaction": "SiH4 + HF → SiH3F + H2", "what": "Exchange of H in silane with HF, in the gas", "about": "Each species is calculated as one uncharged molecule in vacuum, in its lowest form found, whatever its form in a real solid, liquid or vapour. Molecules are chosen to fill series, and some have never been made.", "series": ["Exchange of H in MH4 with HF, in the gas", "Exchange of X in SiH3X with HF, in the gas", "Exchange of X in SiX4 with HF, in the gas", "Exchange of H in SiH3Z with HF, in the gas", "Exchange of H in SiHZ3 with HF, in the gas", "Exchange of H in SiH4 with a co-reactant, in the gas"], "method": {"program": "The DFT code, in Gaussian basis sets, with all electrons and scalar relativity (X2C).", "structures": "Shapes, conformers and spins were searched with the learned potential OrbMol-v2. The lowest few of each spin were then relaxed in PBE0-D3(BJ), which also gave the harmonic vibrations. That used x2c-TZVPPall on C and H, and the energies' basis on other atoms.", "energies": "Single points on those structures, each with a search for lower electronic states, in x2c-TZVPPall (quadruple zeta from K on) with added diffuse functions, and with no counterpoise correction. Open shells are unrestricted, and so is a singlet where that lowers it. Each species has the spin that is lowest in ωB97M-V, which is the main method. ωB97M(2) is a double hybrid.", "CCSD(T)": "On restricted Hartree–Fock orbitals, in x2c-TZVPPall, plus MP2's change on going to x2c-QZVPPall with added diffuse functions. Hf to Hg instead have cc-pwCVTZ-PP and cc-pwCVQZ-PP, with core potentials. The valence is correlated, with any shells just under it, and the rest is frozen. It isn't extrapolated to a complete basis.", "thermal_terms": "An ideal gas at 1 bar, of rigid rotors with PBE0-D3(BJ)'s unscaled harmonic vibrations. The entropy of modes under about 100 cm⁻¹ is damped by Grimme's formula. Only one conformer counts, so entropies and free energies of floppy molecules are rough. All the methods share these terms, and the spin–orbit shift.", "charges_and_bond_orders": "Intrinsic charges and spin populations come from the DFT code's own form of intrinsic atomic orbitals, and bond orders are Wiberg–Mayer indices in similar orbitals.", "spin_orbit_coupling": "Only degenerate radicals' first-order lowering is counted, from their PBE0 orbitals, or for a free atom from the DFT code's built-in PBE atom."}, "check_against_measurements": "On 30 measured exchange enthalpies (nearly all the mean, per ligand, of replacing all of a centre's halides, methyls or hydrides with HF or water), ωB97M-V is off by a mean of 5 kJ/mol (11%), and passes the marks that were set beforehand. Its changes between like molecules are 19% off, and 58 of the 58 clear ones have the right sign. The other methods' mean errors are PBE0-D3(BJ) 15% on 32, r²SCAN-D4 10% on 32, ωB97M(2) 9.7%, CCSD(T) 7.6%. Cases that the two ωB97M functionals were probably fitted to don't count for those.", "check_of_the_search": "Of 139 random reactions that were searched again, with 2.5 times the effort and other random starts, 0 of 263 species and 2 of 32 saddles came out over 4 kJ/mol lower. The largest fall in a barrier was 41 kJ/mol (13%). The reaction enthalpies moved by a mean of 0.1 kJ/mol (0.04%). That leaves out 1 whose repeat hadn't ended.", "products_less_reactants": {"enthalpy_at_298_K_kJ_per_mol": {"ωB97M-V": -110.1, "PBE0-D3(BJ)": -100.1, "r²SCAN-D4": -114.2, "ωB97M(2)": -109.4, "CCSD(T)": -111.6}, "agreement": "The 5 values agree on its sign. They span 14 kJ/mol, or 13% of ωB97M-V's.", "its_parts_kJ_per_mol": {"ωB97M-V electronic energy": -102.2, "spin–orbit shift": 0.0, "PBE0-D3(BJ) zero-point energy": -8.3, "heating to 298 K": 0.4}, "PBE0-D3(BJ)_entropy_at_298_K_J_per_mol_K": -9, "ωB97M-V_Gibbs_energy_at_1_bar_kJ_per_mol": {"298 K": -107, "500 K": -106, "700 K": -105}, "D3(BJ)_dispersion's_part_of_PBE0's_value_kJ_per_mol": -0.2}, "barrier": {"path": "One step, in the reactant's spin, in which one molecule of the co-reactant binds to the centre, and passes a hydrogen to the leaving ligand's donor atom. No other mechanism was searched, and one may be faster. Any complex of the two reactants isn't calculated here. Where a Lewis acid meets a base such as NH3 or H2O, the barrier from their complex can be higher by 100 kJ/mol or more.", "search": "It's the lowest found in 16 tries with the learned potential OrbMol-v2, refined in PBE0-D3(BJ). It was followed downhill to both sides in PBE0-D3(BJ) too.", "check_against_measurements": "This kind of step is unchecked, as the check had no such case. A check on 9 measured activation energies (of β-hydride elimination from alkyls of B, Al and Ga, and of the decay of SiH4, Si2H6 and GeH4) missed its marks, as only 5 gave a saddle in PBE0. With ωB97M-V added for such saddles, 9 of the same cases give one, and ωB97M-V is off by a mean of 10 kJ/mol (6.3%), and most on Si2H6, whose saddle lies under its products. Its changes between like molecules are 83% off, and too few are clear for a verdict.", "from_the_separate_reactants_to_the_saddle_without_tunnelling": {"enthalpy_at_298_K_kJ_per_mol": {"ωB97M-V": 128.3, "PBE0-D3(BJ)": 122.7, "r²SCAN-D4": 112.6, "ωB97M(2)": 135.6, "CCSD(T)": 141.1}, "agreement": "The 5 values agree on its sign. They span 28 kJ/mol, or 22% of ωB97M-V's.", "its_parts_kJ_per_mol": {"ωB97M-V electronic energy": 133.0, "spin–orbit shift": 0.0, "PBE0-D3(BJ) zero-point energy": 1.4, "heating to 298 K": -6.0}, "PBE0-D3(BJ)_entropy_at_298_K_J_per_mol_K": -111, "ωB97M-V_Gibbs_energy_at_1_bar_kJ_per_mol": {"298 K": 161, "500 K": 185, "700 K": 208}, "D3(BJ)_dispersion's_part_of_PBE0's_value_kJ_per_mol": -2.9}, "saddle_in_PBE0-D3(BJ)": {"imaginary_wavenumber_cm⁻¹": 1140, "breaking": [{"bond": "F–H", "length_Å": 1.215, "order": 0.29}, {"bond": "Si–H", "length_Å": 1.698, "order": 0.43}], "forming": [{"bond": "H–H", "length_Å": 0.967, "order": 0.41}, {"bond": "Si–F", "length_Å": 1.941, "order": 0.27}], "moving_hydrogen's_intrinsic_charge_e": 0.3, "centre's_intrinsic_charge_e": 0.78, "atoms_Å": "Si 0.000 0.000 0.000; H -0.039 -1.264 -0.761; H -1.463 0.632 0.587; H 0.169 -0.435 1.422; H 1.111 0.944 -0.226; F -0.984 0.856 -1.437; H -1.518 0.881 -0.346"}}, "rates": {"method": "Transition-state theory for this one path, with no tunnelling or recrossing, for a free precursor molecule in 100 Pa of the co-reactant. It's capped where the step or its reverse would outrun the collisions of hard spheres 5 Å across. Where the two bind by over about 90 kJ/mol, most of the precursor can be held as their complex, and reacts more slowly than this. It's the forward rate alone, in the high-pressure limit, so a small molecule at a reactor's pressure can be far slower, and a surface far faster. The rates aren't checked against measurements, and an error of 10 kJ/mol changes one 8-fold at 300 °C. The methods share their entropies, whose error can be tenfold too, and isn't in the spread.", "200 °C": {"log10_of_the_rate_per_s": {"ωB97M-V": -10.1, "PBE0-D3(BJ)": -9.4, "r²SCAN-D4": -8.3, "ωB97M(2)": -10.9, "CCSD(T)": -11.5}, "spread_across_methods_in_powers_of_ten": 3.1, "in_ωB97M-V": {"set_by": "the saddle", "ΔH_kJ_per_mol": 127, "log10_of_the_prefactor_of_exp(−ΔH/RT)_per_s": 3.9}}, "300 °C": {"log10_of_the_rate_per_s": {"ωB97M-V": -7.5, "PBE0-D3(BJ)": -7.0, "r²SCAN-D4": -6.1, "ωB97M(2)": -8.2, "CCSD(T)": -8.7}, "spread_across_methods_in_powers_of_ten": 2.6, "in_ωB97M-V": {"set_by": "the saddle", "ΔH_kJ_per_mol": 126, "log10_of_the_prefactor_of_exp(−ΔH/RT)_per_s": 4.0}}, "400 °C": {"log10_of_the_rate_per_s": {"ωB97M-V": -5.8, "PBE0-D3(BJ)": -5.3, "r²SCAN-D4": -4.6, "ωB97M(2)": -6.3, "CCSD(T)": -6.8}, "spread_across_methods_in_powers_of_ten": 2.2, "in_ωB97M-V": {"set_by": "the saddle", "ΔH_kJ_per_mol": 126, "log10_of_the_prefactor_of_exp(−ΔH/RT)_per_s": 4.0}}}, "species": [{"species": "SiH4", "name": "silane", "formula": "H4Si", "spin": "singlet", "starts_relaxed": {"by the learned potential": 16, "by DFT, until clearly higher": 3}, "in_PBE0-D3(BJ)": {"bonds_to_the_centre": [{"ligand": "H", "count": 4, "distances_Å": {"Si–H": 1.484}, "bond_order": 0.98, "relaxed_force_constant_N_per_m": 286, "ligand's_intrinsic_charge_e": -0.11}], "angles_degrees": {"H–Si–H": [109]}, "centre's_charge_e": {"intrinsic": 0.46, "Bader": 2.68}, "dipole_moment_D": 0.0, "highest_filled_level_eV": -9.85, "orbital_gap_eV": 9.75, "zero_point_energy_kJ_per_mol": 81.3, "entropy_at_298_K_J_per_mol_K": 205, "strongest_harmonic_infrared_bands_[cm⁻¹,km/mol]": [[904, 364], [2238, 315]], "atoms_Å": "Si 0.000 0.000 0.000; H -0.189 -1.051 -1.030; H -1.316 0.583 0.359; H 0.622 -0.597 1.207; H 0.883 1.065 -0.537"}}, {"species": "HF", "name": "hydrogen fluoride", "formula": "HF", "smiles": "F", "spin": "singlet"}, {"species": "SiH3F", "name": "fluorosilane", "formula": "H3FSi", "spin": "singlet", "starts_relaxed": {"by the learned potential": 16, "by DFT, until clearly higher": 3}, "in_PBE0-D3(BJ)": {"bonds_to_the_centre": [{"ligand": "H", "count": 3, "distances_Å": {"Si–H": 1.481}, "bond_order": 0.93, "relaxed_force_constant_N_per_m": 290, "ligand's_intrinsic_charge_e": -0.15}, {"ligand": "F", "count": 1, "distances_Å": {"Si–F": 1.601}, "bond_order": 0.66, "relaxed_force_constant_N_per_m": 518, "ligand's_intrinsic_charge_e": -0.57}], "angles_degrees": {"F–Si–H": [108], "H–Si–H": [111]}, "centre's_charge_e": {"intrinsic": 1.01, "Bader": 2.88}, "dipole_moment_D": 1.3, "highest_filled_level_eV": -9.79, "orbital_gap_eV": 9.32, "zero_point_energy_kJ_per_mol": 71.4, "entropy_at_298_K_J_per_mol_K": 239, "strongest_harmonic_infrared_bands_[cm⁻¹,km/mol]": [[717, 103], [871, 65], [954, 155], [979, 183], [2250, 287]], "atoms_Å": "Si 0.000 0.000 0.000; H 0.004 1.118 -0.970; H -0.949 0.270 1.104; H 1.362 -0.237 0.529; F -0.480 -1.324 -0.762"}}, {"species": "H2", "name": "hydrogen", "formula": "H2", "smiles": "[H][H]", "spin": "singlet"}], "run_times": ["search over shapes, conformers and spins, with the learned potential OrbMol-v2, 4 runs (2 to 5 atoms): 9 to 14 s each on 4 vCPUs (AMD EPYC, Intel Xeon).", "PBE0-D3(BJ) relaxations and vibrations, in the DFT code, 4 runs (2 to 5 atoms): 3 to 22 s each on 4 vCPUs (AMD EPYC).", "single points in four functionals, with PBE0's charges and bond orders, in the DFT code, 5 runs (2 to 7 atoms): 9 to 14 s each on 4 vCPUs (AMD EPYC).", "CCSD(T) in a triple-zeta basis, and MP2 in a quadruple-zeta one, in the DFT code, 5 runs (2 to 7 atoms): 3 to 6 s each on 4 vCPUs (AMD EPYC).", "search for the saddle point, with the learned potential OrbMol-v2 (7 atoms): 43 s on 4 vCPUs (AMD EPYC).", "PBE0-D3(BJ) saddle search and vibrations, in the DFT code (7 atoms): 35 s on 4 vCPUs (AMD EPYC)."]}